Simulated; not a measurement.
{"formula": "NaCaUBr6", "space_group": "P-31c", "property": "Bader charges", "method": {"name": "r²SCAN+U (U = 1 eV on uranium), with Bader's analysis of the density", "program": "our DFT code", "known_error": "In our tests on over 100 crystals, our DFT code's and VASP's mean charges of an element differed by 0.01 e in the median, and by about 0.3 e at most, in perchlorates, where our DFT code's match a calculation with all the electrons."}, "notes": ["A Bader charge is not an oxidation state: in a salt it's usually smaller, and in an alloy it also counts how the atoms share the space.", "Our own script averages the atoms' charges, and gives any maximum of the density on a bond between two like atoms of a non-metal or metalloid to those atoms.", "The values leave out spin–orbit coupling.", "The remaining notes are on the crystal's structure and ground state.", "The ground state's moments on uranium are the spins alone, without the orbital moments that spin–orbit coupling brings. The real moments on uranium, and their order, may be quite different, or they may vanish.", "In our tests on UO₂, CeO₂ and CeF₃, the gap in r²SCAN+U was about 1 to 3 eV too narrow (against the measured gaps in Chen and Kaltsoyannis, J. Phys. Chem. C 126, 11426, 2022; Lukens et al., Chemical Science, 2023; and Itoh et al., Journal of Luminescence, 2009).", "With spin–orbit coupling a gap in r²SCAN+U is usually too narrow, so it needn't be nearer the real one than the gap without.", "r²SCAN+U can choose the wrong magnetic order, or give one to a crystal that really has none."], "caution": "The crystal's structure or ground state is in some doubt; see the notes after the results.", "values": {"mean_charges_e": {"Na": 0.9, "Ca": 1.57, "U": 2.03, "Br": -0.75}, "mean_basin_volumes_Å3": {"Na": 10.6, "Ca": 13.8, "U": 22.8, "Br": 43.0}}, "structure": {"cell": {"a": 7.392, "c": 13.092}, "sites": [["Na", "2b", 0, 0, 0], ["Ca", "2c", "1/3", "2/3", 0.25], ["U", "2d", "2/3", "1/3", 0.25], ["Br", "12i", 0.0032, 0.3473, 0.1261]], "relaxed_in": "r²SCAN+U (U = 1 eV on uranium)", "starting_structure": "a calculated one from the Alexandria database"}, "ground_state": {"method": "r²SCAN+U", "program": "our DFT code", "energy_above_hull_meV_per_atom": 22, "magnetic_order": "ferromagnetic", "kind_of_order_is_decided_in_this_method": false}, "notes_on_the_results": {"notes": ["The remaining notes are on the crystal's structure and ground state.", "The magnetic order is undecided, since the lowest states are too close to rank with confidence. The spins lie 7.4 Å or more apart and hardly couple, so they would be paramagnetic at all but the lowest temperatures."]}, "run_times": {"this_property": ["Our DFT code, r²SCAN+U single point with Bader charges (18 atoms, 75 k-points, spin-polarised): 30 s on 16 vCPUs (Intel Xeon)."]}}